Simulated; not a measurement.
{"material": "CuPd(110) on SnO₂(110) (rutile structure)", "family": "metal films on oxides and halides", "design": {"metal": "CuPd(110)", "substrate": "SnO2(110)"}, "interface": "CuPd(110) on SnO₂(110) (rutile structure)", "metal_structure": "caesium chloride", "model": "A clean film on a clean face, at 0 K. It is strained to a common cell with at least six of its atoms to a layer, and never to a smaller one or a multiple of that, even where the two lattices match, so it usually meets the face at many different sites. The work of adhesion is the work to part them, or twice the metal's surface energy if that is less. The contact angle follows from it by the Young–Dupré equation.", "method": "r²SCAN+rVV10 with PAW at 450 eV, in the DFT code. The learned potential PET-MAD searched for the face's reconstruction and the film's placing, and DFT relaxed the lowest that it found, with the ceramic's lower half held and the film's outer layers rigid. There is no dipole correction. Each material's crystal and surface energy, and an insulator's band edges, were calculated once beforehand, and aren't among this design's timed runs.", "check_against_measurements": {"summary": "The work of adhesion was compared with published wetting, mostly read at second hand (Harding 1970, Ogino 1973, Li 1992, Gladkikh 2015, and others). Nearly all is of liquid drops, whose works were divided by 0.78, the median ratio of the liquids' measured tensions to the calculated surface energies. On 46 pairs, changes were 0.73 J/m² off, against 0.84 for predicting none, but changes of substrate alone were no better than predicting none, and Fe, Co and Ni on silica came out about 1 J/m² too low. So the least change is supported only for a change of metal. A single contact angle, fitted to all pairs, does better, at 0.60. Pairs that reacted in the laboratory were left out, though some are allowed here, such as Ti on MgO. The angle was not scored, and the height and the barrier are unchecked. Three pairs that were found later, on Y₂O₃ and BaTiO₃, were missed by 0.4 to 0.6 J/m², and leave those figures nearly as they are. Only 16 of the listed crystals were compared, so the rest are unchecked, as are films of Sb, Bi and compounds.", "properties": {"work of adhesion": {"bar": "missed, with an error in a change of 0.73 J/m² where at most 0.45 was allowed, and 73% of signs right where 80% were needed", "least_change_taken_as_resolved": "0.8 J/m²"}}, "failed": {"a work of adhesion's change between two substrates": "an error in a change of 0.68 J/m², against a bar of 0.45 and 0.60 for predicting no change"}}, "warnings": ["A barrier below about 1 eV may be no barrier at all, since r²SCAN's Fermi level stops near its own conduction edge, which lies up to 0.8 eV below HSE06's.", "The film is perfectly ordered, and none of its elements is let gather at a face. Its contact angle is only formal."], "work_of_adhesion_J_per_m2": 1.61, "work_to_part_J_per_m2": 1.61, "work_to_part_before_sides_relax_J_per_m2": 2.18, "work_to_part_by_PET_MAD_J_per_m2": 1.12, "given_back_as_sides_relax_J_per_m2": {"film": 0.08, "ceramic": 0.49}, "contact_angle_degrees": 100, "metal_surface_energy_J_per_m2": 1.95, "ceramic_surface_energy_mean_of_both_faces_J_per_m2": 1.61, "first_layer_above_highest_ceramic_atom_angstrom": 1.65, "first_layer_to_nearest_ceramic_atom": {"Cu–O": {"least_angstrom": 1.85, "mean_angstrom": 2.59, "film_atoms": 7, "film_atoms_near_the_least": 3, "near_means_within_angstrom": 0.35}, "Cu–Sn": {"least_angstrom": 2.84, "mean_angstrom": 3.22, "film_atoms": 7, "film_atoms_near_the_least": 2, "near_means_within_angstrom": 0.35}, "Pd–O": {"least_angstrom": 2.01, "mean_angstrom": 2.68, "film_atoms": 7, "film_atoms_near_the_least": 3, "near_means_within_angstrom": 0.35}, "Pd–Sn": {"least_angstrom": 2.79, "mean_angstrom": 3.28, "film_atoms": 7, "film_atoms_near_the_least": 2, "near_means_within_angstrom": 0.35}}, "in_the_top_angstrom_of_a_cell_of_the_bare_face": "1 O", "area_angstrom2": 85.8, "film_principal_strains": [0.0312, -0.0441], "angle_as_laid_between_film_shortest_in_plane_bond_and_face_shortest_repeat_degrees": 22.8, "k_mesh": [4, 2, 1], "electron_barrier_with_HSE06_edges_eV": 0.11, "ceramic_HSE06_gap_on_its_mesh_eV": 2.92, "barrier_range_over_the_middle_atoms_eV": 1.34, "barrier_definition": "The bulk's HSE06 conduction edge, lined up on the electrostatic potential at the slab's middle atoms, less the slab's r²SCAN+rVV10 Fermi level. The range is the span of those atoms' line-ups. That span is between single sites of a thin, relaxed slab, and isn't the mean's error. In 173 test designs the innermost atoms alone moved the mean by at most about 0.25 eV.", "bulk_HSE06_and_r2SCAN_edges_seconds_on_16_CPUs": 33, "crystals": ["CuPd is indexed in Pm-3m, with a = 2.966 Å, as DFT relaxed it. It started from the Crystallography Open Database's entry 9008813, which PET-MAD relaxed first."], "structure_relaxed_by_PET_MAD": {"cell_angstrom": [[-6.712, 3.197, 0.0], [-6.712, -9.592, 0.0], [0.0, 0.0, 28.388]], "elements": ["O", "O", "O", "O", "Sn", "Sn", "Sn", "Sn", "Sn", "Sn", "Sn", "Sn", "O", "O", "O", "O", "O", "O", "O", "O", "O", "O", "O", "O", "O", "O", "O", "O", "Sn", "Sn", "Sn", "Sn", "Sn", "Sn", "Sn", "Sn", "O", "O", "O", "O", "O", "O", "O", "O", "O", "O", "O", "O", "O", "O", "O", "O", "Sn", "Sn", "Sn", "Sn", "Sn", "Sn", "Sn", "Sn", "O", "O", "O", "O", "O", "O", "O", "O", "O", "O", "O", "O", "Pd", "Pd", "Pd", "Pd", "Pd", "Pd", "Pd", "Cu", "Cu", "Cu", "Cu", "Cu", "Cu", "Cu", "Pd", "Pd", "Pd", "Pd", "Pd", "Pd", "Pd", "Cu", "Cu", "Cu", "Cu", "Cu", "Cu", "Cu", "Pd", "Pd", "Pd", "Pd", "Pd", "Pd", "Pd", "Cu", "Cu", "Cu", "Cu", "Cu", "Cu", "Cu", "Pd", "Pd", "Pd", "Pd", "Pd", "Pd", "Pd", "Cu", "Cu", "Cu", "Cu", "Cu", "Cu", "Cu"], "positions_angstrom": [[-10.069, -6.395, 5.5], [-10.069, -3.197, 5.5], [-3.357, -0.0, 5.5], [-3.357, -3.197, 5.5], [-6.712, -6.395, 6.886], [-6.712, -3.198, 6.886], [-0.0, -0.0, 6.886], [-6.712, -0.0, 6.886], [-10.068, -4.796, 6.672], [-3.356, -4.796, 6.672], [-3.356, 1.599, 6.672], [-3.356, -1.599, 6.672], [-12.18, -4.796, 6.657], [-5.468, -4.796, 6.657], [-5.468, 1.598, 6.657], [-5.468, -1.599, 6.657], [-7.956, -4.796, 6.657], [-7.956, -1.599, 6.657], [-7.956, -7.994, 6.657], [-1.244, -1.599, 6.657], [-10.067, -6.395, 8.12], [-10.067, -3.198, 8.12], [-3.355, -0.0, 8.12], [-3.355, -3.198, 8.12], [-6.712, -6.395, 8.879], [-6.712, -3.197, 8.879], [-0.0, 0.0, 8.879], [-6.712, 0.0, 8.879], [-10.068, -6.395, 10.178], [-10.068, -3.197, 10.178], [-3.356, 0.0, 10.178], [-3.356, -3.197, 10.178], [-6.712, -4.796, 10.178], [-6.712, -1.599, 10.178], [-6.712, -7.994, 10.178], [-6.712, 1.599, 10.178], [-8.764, -4.796, 10.178], [-8.764, -1.599, 10.178], [-8.764, -7.994, 10.178], [-2.052, -1.599, 10.178], [-11.371, -4.796, 10.178], [-4.66, -4.796, 10.178], [-4.66, 1.599, 10.178], [-4.66, -1.599, 10.178], [-6.727, -6.406, 11.52], [-6.701, -3.194, 11.537], [0.016, 0.01, 11.518], [-6.723, -0.004, 11.538], [-10.067, -6.395, 12.226], [-10.059, -3.215, 12.22], [-3.359, 0.019, 12.22], [-3.352, -3.198, 12.199], [-6.731, -6.388, 13.577], [-6.66, -3.21, 13.627], [0.028, -0.007, 13.574], [-6.755, 0.011, 13.627], [-10.067, -4.791, 13.519], [-3.336, -4.811, 13.473], [-3.347, 1.592, 13.52], [-3.367, -1.586, 13.47], [-12.125, -4.779, 13.632], [-5.39, -4.835, 13.496], [-5.399, 1.581, 13.558], [-5.411, -1.561, 13.621], [-8.016, -4.777, 13.558], [-8.003, -1.637, 13.626], [-8.002, -8.01, 13.634], [-1.313, -1.559, 13.5], [-10.062, -6.395, 14.775], [-10.1, -3.174, 14.849], [-3.315, -0.029, 14.849], [-3.356, -3.198, 14.698], [-12.925, -0.469, 16.378], [-8.963, -4.147, 16.617], [-12.021, -4.638, 16.568], [-17.852, -5.476, 16.623], [-14.796, -4.985, 16.567], [-13.897, -9.146, 16.38], [-10.048, -0.014, 16.71], [-8.054, -1.842, 16.511], [-11.018, -2.361, 16.466], [-13.766, -2.769, 16.368], [-13.054, -6.848, 16.365], [-10.056, -6.408, 16.632], [-15.806, -7.255, 16.456], [-18.768, -7.774, 16.516], [-6.692, -1.646, 18.676], [-9.57, -2.1, 18.658], [-12.419, -2.566, 18.622], [-11.534, -6.686, 18.647], [-15.281, -2.989, 18.647], [-14.395, -7.114, 18.613], [-17.24, -7.577, 18.66], [-14.289, -0.733, 18.662], [-10.52, -4.409, 18.65], [-13.406, -4.841, 18.692], [-12.521, -8.948, 18.664], [-16.288, -5.268, 18.652], [-15.272, -9.414, 18.682], [-11.534, -0.27, 18.677], [-12.923, -0.51, 20.791], [-9.088, -4.164, 20.791], [-11.964, -4.621, 20.791], [-17.717, -5.535, 20.791], [-14.841, -5.078, 20.791], [-13.882, -9.189, 20.791], [-10.047, -0.054, 20.791], [-8.129, -1.881, 20.791], [-11.005, -2.337, 20.791], [-13.882, -2.794, 20.791], [-12.923, -6.905, 20.791], [-10.047, -6.448, 20.791], [-15.8, -7.362, 20.791], [-18.676, -7.819, 20.791], [-6.691, -1.652, 22.888], [-9.567, -2.109, 22.888], [-12.444, -2.566, 22.888], [-11.485, -6.677, 22.888], [-15.32, -3.023, 22.888], [-14.361, -7.134, 22.888], [-17.238, -7.59, 22.888], [-14.361, -0.739, 22.888], [-10.526, -4.393, 22.888], [-13.402, -4.85, 22.888], [-12.444, -8.961, 22.888], [-16.279, -5.306, 22.888], [-15.32, -9.417, 22.888], [-11.485, -0.282, 22.888]]}, "structure_relaxed_by_DFT": {"cell_angstrom": [[-6.712, 3.197, 0.0], [-6.712, -9.592, 0.0], [0.0, 0.0, 28.388]], "elements": ["O", "O", "O", "O", "Sn", "Sn", "Sn", "Sn", "Sn", "Sn", "Sn", "Sn", "O", "O", "O", "O", "O", "O", "O", "O", "O", "O", "O", "O", "O", "O", "O", "O", "Sn", "Sn", "Sn", "Sn", "Sn", "Sn", "Sn", "Sn", "O", "O", "O", "O", "O", "O", "O", "O", "O", "O", "O", "O", "O", "O", "O", "O", "Sn", "Sn", "Sn", "Sn", "Sn", "Sn", "Sn", "Sn", "O", "O", "O", "O", "O", "O", "O", "O", "O", "O", "O", "O", "Pd", "Pd", "Pd", "Pd", "Pd", "Pd", "Pd", "Cu", "Cu", "Cu", "Cu", "Cu", "Cu", "Cu", "Pd", "Pd", "Pd", "Pd", "Pd", "Pd", "Pd", "Cu", "Cu", "Cu", "Cu", "Cu", "Cu", "Cu", "Pd", "Pd", "Pd", "Pd", "Pd", "Pd", "Pd", "Cu", "Cu", "Cu", "Cu", "Cu", "Cu", "Cu", "Pd", "Pd", "Pd", "Pd", "Pd", "Pd", "Pd", "Cu", "Cu", "Cu", "Cu", "Cu", "Cu", "Cu"], "positions_angstrom": [[-10.069, -6.395, 5.5], [-10.069, -3.197, 5.5], [-3.357, 0.0, 5.5], [-3.357, -3.197, 5.5], [-6.712, -6.395, 6.886], [-6.712, -3.198, 6.886], [-0.0, -0.0, 6.886], [-6.712, -0.0, 6.886], [-10.068, -4.796, 6.672], [-3.356, -4.796, 6.672], [-3.356, 1.599, 6.672], [-3.356, -1.599, 6.672], [-12.18, -4.796, 6.657], [-5.468, -4.796, 6.657], [-5.468, 1.598, 6.657], [-5.468, -1.599, 6.657], [-7.956, -4.796, 6.657], [-7.956, -1.599, 6.657], [-7.956, -7.994, 6.657], [-1.244, -1.599, 6.657], [-10.067, -6.395, 8.12], [-10.067, -3.198, 8.12], [-3.355, -0.0, 8.12], [-3.355, -3.198, 8.12], [-6.712, -6.395, 8.879], [-6.712, -3.197, 8.879], [-0.0, 0.0, 8.879], [-6.712, 0.0, 8.879], [-10.068, -6.395, 10.178], [-10.068, -3.197, 10.178], [-3.356, 0.0, 10.178], [-3.356, -3.197, 10.178], [-6.712, -4.796, 10.178], [-6.712, -1.599, 10.178], [-6.712, -7.994, 10.178], [-6.712, 1.599, 10.178], [-8.764, -4.796, 10.178], [-8.764, -1.599, 10.178], [-8.764, -7.994, 10.178], [-2.052, -1.599, 10.178], [-11.371, -4.796, 10.178], [-4.66, -4.796, 10.178], [-4.66, 1.599, 10.178], [-4.66, -1.599, 10.178], [-6.725, -6.404, 11.508], [-6.703, -3.195, 11.513], [0.014, 0.008, 11.508], [-6.719, -0.004, 11.514], [-10.066, -6.397, 12.206], [-10.063, -3.215, 12.204], [-3.359, 0.013, 12.204], [-3.355, -3.2, 12.178], [-6.731, -6.388, 13.588], [-6.674, -3.209, 13.62], [0.022, -0.011, 13.588], [-6.746, 0.007, 13.621], [-10.072, -4.793, 13.505], [-3.343, -4.808, 13.46], [-3.349, 1.589, 13.506], [-3.365, -1.593, 13.459], [-12.122, -4.784, 13.61], [-5.394, -4.829, 13.498], [-5.394, 1.578, 13.552], [-5.409, -1.572, 13.596], [-8.026, -4.78, 13.556], [-8.012, -1.631, 13.594], [-8.01, -8.009, 13.608], [-1.314, -1.571, 13.495], [-10.068, -6.399, 14.752], [-10.097, -3.167, 14.826], [-3.314, -0.04, 14.826], [-3.356, -3.2, 14.672], [-12.912, -0.474, 16.343], [-8.964, -4.149, 16.562], [-12.017, -4.654, 16.52], [-17.853, -5.486, 16.565], [-14.804, -4.986, 16.519], [-13.906, -9.162, 16.345], [-10.049, -0.026, 16.68], [-8.047, -1.853, 16.481], [-11.041, -2.379, 16.441], [-13.77, -2.772, 16.376], [-13.053, -6.865, 16.37], [-10.051, -6.416, 16.603], [-15.782, -7.26, 16.438], [-18.769, -7.784, 16.485], [-6.696, -1.631, 18.62], [-9.571, -2.098, 18.599], [-12.423, -2.547, 18.571], [-11.531, -6.671, 18.598], [-15.287, -2.983, 18.6], [-14.393, -7.107, 18.57], [-17.244, -7.553, 18.601], [-14.3, -0.722, 18.603], [-10.522, -4.395, 18.591], [-13.41, -4.826, 18.623], [-12.517, -8.932, 18.606], [-16.294, -5.257, 18.592], [-15.291, -9.402, 18.642], [-11.525, -0.249, 18.64], [-12.925, -0.508, 20.721], [-9.09, -4.162, 20.721], [-11.966, -4.619, 20.721], [-17.72, -5.532, 20.721], [-14.843, -5.075, 20.721], [-13.884, -9.186, 20.721], [-10.049, -0.051, 20.721], [-8.131, -1.878, 20.721], [-11.008, -2.335, 20.721], [-13.884, -2.792, 20.721], [-12.925, -6.902, 20.721], [-10.049, -6.446, 20.721], [-15.802, -7.359, 20.721], [-18.678, -7.816, 20.721], [-6.693, -1.65, 22.818], [-9.569, -2.106, 22.818], [-12.446, -2.563, 22.818], [-11.487, -6.674, 22.818], [-15.322, -3.02, 22.818], [-14.364, -7.131, 22.818], [-17.24, -7.588, 22.818], [-14.364, -0.736, 22.818], [-10.528, -4.39, 22.818], [-13.405, -4.847, 22.818], [-12.446, -8.958, 22.818], [-16.281, -5.304, 22.818], [-15.322, -9.415, 22.818], [-11.487, -0.279, 22.818]]}, "run_times": ["search of a film's placings with PET-MAD (128 atoms): 92 s on 16 vCPUs (AMD EPYC).", "r²SCAN+rVV10 relaxation of a slab, 5 runs (56 to 128 atoms): 50 to 247 s each on 16 vCPUs (AMD EPYC).", "r²SCAN+rVV10 levels of a slab (128 atoms): 228 s on 16 vCPUs (AMD EPYC)."]}